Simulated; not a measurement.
{"formula": "LaAg5F8", "space_group": "I-4m2", "property": "Seebeck coefficient against doping and temperature", "of": {"carriers": "holes"}, "method": {"name": "Boltzmann equation at a constant relaxation time, on HSE06's bands with spin–orbit coupling, as our own script fitted them to its levels and r²SCAN's", "program": "The DFT code and BoltzTraP2 26.3.1", "known_error": "In our only tests with gaps over 1 eV in r²SCAN, on three oxides and TiCoSb, whose gaps reach 2.2 eV, it fell short of all 14 measured coefficients, typically by a third."}, "notes": ["BoltzTraP2 interpolated the bands from 63 k-points that symmetry leaves distinct, and misses further points near the edges by about 1 meV.", "Each mass is that of one parabolic band with as many holes and the same conductivity or Seebeck coefficient.", "The values without an axis are for grains of all orientations side by side.", "While one sign of carrier conducts, the coefficient depends on how the relaxation time changes with energy, and not on its length. The second set of values has scattering in proportion to the density of states, which in doped crystals missed measurements by more, nearly always falling short, and sometimes had the wrong sign.", "Doping only moves the Fermi level in the static crystal's bands, which is crude at 10²¹ per cm³. Phonon drag and polarons are left out, and whether the crystal can be so doped or so heated isn't calculated.", "The remaining notes are on the crystal's structure and ground state.", "r²SCAN puts Cu's and Ag's filled d levels too high, so such a compound's gap is typically 1 to 2 eV too narrow, and can close."], "caution": "Some of these results are doubtful; see the notes after them.", "structure": {"cell": {"a": 7.572, "c": 7.46}, "sites": [["Ag", "2a", 0, 0, 0], ["Ag", "8i", 0.2474, 0, 0.3272], ["La", "2c", 0, 0.5, 0.25], ["F", "8i", 0.2014, 0, 0.6492], ["F", "8i", 0.3133, 0, 0.0197]], "relaxed_in": "r²SCAN", "starting_structure": "a calculated one from the Alexandria database"}, "values": {"net_doping_per_cm3": [1e+18, 1e+19, 1e+20, 1e+21], "seebeck_coefficient_microvolt_per_K": {"300 K": [765, 566, 368, 168], "600 K": [802, 604, 405, 204], "900 K": [834, 635, 437, 238]}, "seebeck_coefficient_with_scattering_by_density_of_states_microvolt_per_K": {"300 K": [743, 545, 347, 154], "600 K": [793, 595, 396, 196], "900 K": [822, 624, 425, 226]}, "seebeck_coefficient_by_axis_microvolt_per_K": {"a": {"300 K": [761, 563, 364, 164], "600 K": [794, 596, 397, 194], "900 K": [820, 622, 423, 222]}, "c": {"300 K": [846, 647, 448, 240], "600 K": [893, 695, 496, 297], "900 K": [925, 726, 528, 329]}}, "conductivity_over_relaxation_time_1e18_per_ohm_m_s": {"300 K": [0.0036, 0.036, 0.35, 3.3], "600 K": [0.0023, 0.023, 0.23, 2.1], "900 K": [0.0016, 0.016, 0.16, 1.5]}, "conductivity_over_relaxation_time_by_axis_1e18_per_ohm_m_s": {"a": {"300 K": [0.0051, 0.051, 0.51, 4.6], "600 K": [0.0032, 0.032, 0.31, 2.9], "900 K": [0.002, 0.02, 0.2, 1.9]}, "c": {"300 K": [0.00047, 0.0047, 0.048, 0.54], "600 K": [0.00059, 0.0059, 0.059, 0.61], "900 K": [0.00062, 0.0062, 0.062, 0.63]}}, "fermi_level_below_the_valence_band_top_eV": {"300 K": [-0.18, -0.12, -0.06, 0.01], "600 K": [-0.41, -0.29, -0.17, -0.04], "900 K": [-0.65, -0.47, -0.29, -0.11]}, "conductivity_mass_in_electron_masses": {"300 K": [7.9, 7.9, 7.9, 8.6], "600 K": [12, 12, 12, 13], "900 K": [18, 18, 18, 19]}, "seebeck_mass_in_electron_masses": {"300 K": [8.2, 8.2, 8.1, 7.2], "600 K": [5.5, 5.5, 5.4, 5.0], "900 K": [4.6, 4.6, 4.6, 4.4]}, "highest_power_factor_over_relaxation_time_1e10_W_per_m_K2_s": {"300 K": 9.4, "600 K": 8.8, "900 K": 8.2}, "doping_at_that_power_factor_per_cm3": {"300 K": 8e+20, "600 K": 1e+21, "900 K": 1e+21}, "seebeck_coefficient_at_that_power_factor_microvolt_per_K": {"300 K": 188, "600 K": 204, "900 K": 238}, "gap_of_these_bands_eV": 2.62}, "ground_state": {"method": "r²SCAN", "program": "dft", "energy_above_hull_meV_per_atom": 41, "magnetic_order": "none"}, "notes_on_the_results": {"notes": ["The holes are so heavy that they may hop rather than move in bands, which the calculation assumes.", "The bands are r²SCAN's, corrected by a fit to HSE06's own levels at 36 k-points. Near the edges the fit misses a point that is left out of it by about 5 meV, on average.", "The bands have a gap of 2.62 eV, against a gap of 1.24 eV in r²SCAN with spin–orbit coupling. HSE06 places f bands only roughly, so these results would be unreliable if the narrow f bands of La lay near a band edge, which this calculation doesn't tell.", "Within 0.3 eV of their top, the valence bands have maxima at the zone-boundary point k = (0.5, 0.5, 0.5) (one valley, in one spin–orbit branch), at the zone-boundary point k = (0.5, 0.5, 0) (one valley, in one spin–orbit branch), at the zone-boundary point k = (1, 0, 0) (one valley, 0.13 eV lower), at the zone-boundary point k = (0.5, 0.5, 0.5) (2 valleys, 0.17 eV lower) and further off at other points. Here k is in the reciprocal axes of the conventional cell. Valleys with a barrier of under 15 meV between them count as one. Where the coupling parts the spins, a valley that is named for a point may lie beside it.", "The highest power factor is sought among the dopings of 10¹⁷ to 10²¹ per cm³ that give the coefficient the carriers' own sign, and leave the Fermi level within 0.5 eV of the gap. At 600 and 900 K it is still rising at one of those limits."]}, "run_times": {"this_property": ["r²SCAN+SOC single point with band energies, 4 runs (14 atoms, 45 k-points): from 7 s (bands at 6 k-points) to 34 s (bands at 56 k-points) on 16 vCPUs, summing to 80 s.", "r²SCAN+SOC single point with band energies (14 atoms, 45 k-points, bands at 4 k-points): 47 s on 4 vCPUs (Intel Xeon).", "Gaussian-process model of a hybrid's correction to the bands, 3 runs: 1 s each on 4 vCPUs (AMD EPYC), summing to 3 s.", "HSE06+SOC single point with band energies, 3 runs (14 atoms, 3×3×3 k-mesh, light settings): from 2.2 min (bands at 9 k-points) to 3.1 min (bands at 12 k-points) on 32 vCPUs (Intel Xeon), summing to 8.3 min.", "BoltzTraP2, band interpolation and Boltzmann transport (14 atoms, 32 bands, 63 irreducible k-points): 9 s on 4 vCPUs (AMD EPYC).", "BoltzTraP2, band interpolation and search for valleys (14 atoms, 32 bands, 63 irreducible k-points): 3 s on 4 vCPUs (AMD EPYC).", "Together these used 4.9 vCPU-hours."]}}